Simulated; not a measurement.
{"formula": "PaRuB4", "space_group": "Cmmm", "property": "optical response and colour of a metal", "method": {"name": "r²SCAN", "program": "dft", "known_error": "In our tests on 21 metals, its reflectance near 633 nm missed the measured one by 4 percentage points in the median, but by 19 to 28 in copper, TiN and AuAl₂, and in an earlier test by 38 in VN."}, "notes": ["The spectrum is that of independent particles, without local fields or spin–orbit coupling. The free electrons' damping isn't calculated, but taken as 0.1 eV. The transitions between bands are smeared by 0.1 eV, and their lifetimes, which would smooth peaks and dips, are left out.", "A reflectance is a flat surface's at normal incidence, and the colour is that of its mirror reflection in daylight. They and ε are means over polarisations. The film is free-standing and has that mean ε, and the sunlight is AM1.5G. The sphere is far smaller than the wavelength, and a value for a range is a mean over photon energy.", "Correlation, which makes the electrons of a narrow f band heavier, is left out, so the real plasma energies are probably lower. r²SCAN misplaces the f levels of Pa, so the transitions from or to them are unreliable.", "The lowest plasmon is taken as the first energy at which ε₁ rises through zero with an ε₂ under 2, or under 5 if that zero is sharp. The strongest peak of energy loss can lie far higher. Over 8 eV ε₁ often grazes zero, so the plasmon can be many eV wide, and another zero could have counted. Its energy hasn't been tested against measurement.", "The remaining notes are on the crystal's structure and ground state.", "Few compounds of Pa have been made, so a missing competing phase is likelier than usual.", "DFT can miss strong correlation in the 5f bands of protactinium, so the real states at the Fermi level may be quite different."], "structure": {"cell": {"a": 7.339, "b": 9.412, "c": 3.597}, "sites": [["Pa", "4i", 0, 0.1999, 0], ["Ru", "4g", 0.311, 0, 0], ["B", "4h", 0.1222, 0, 0.5], ["B", "4j", 0, 0.4089, 0.5], ["B", "8q", 0.2229, 0.3417, 0.5]], "relaxed_in": "r²SCAN", "starting_structure": "a calculated one from the Alexandria database"}, "values": {"unscreened_plasma_energy_of_free_electrons_eV": 3.07, "least_unscreened_plasma_energy_over_polarisations_eV": 1.88, "polarisation_of_plasmon_and_onset": "along a", "lowest_plasmon_eV": 20.16, "interband_onset_eV": null, "reflectance_percent": {"450 nm": 45, "550 nm": 45, "633 nm": 46, "650 nm": 46}, "permittivity_at_633_nm": {"ε1": 7.9, "ε2": 17}, "interband_ε2": {"0.5 eV": 46, "0.75 eV": 35, "1 eV": 25, "1.25 eV": 25, "1.5 eV": 19, "2 eV": 17, "3 eV": 17, "5 eV": 11}, "colour_CIELAB": {"L*": 73, "a*": 1, "b*": -1, "C*": 1}, "sunlight_absorbed_by_an_opaque_piece_percent": 48, "daylight_through_a_10_nm_film_percent": 27, "width_of_hyperbolic_range_eV": 0.0, "absorption_of_a_small_sphere_in_water_um2_per_um3": {"400 to 700 nm": 11, "700 to 1350 nm": 5.8}, "mean_interband_ε2_from_800_to_2500_nm": 29}, "ground_state": {"method": "r²SCAN", "program": "dft", "energy_above_hull_meV_per_atom": 0, "magnetic_order": "none"}, "notes_on_the_results": {"notes": ["The free electrons' plasma energy is 3.07 eV (4.1 along a, 2.9 along b and 1.9 along c). The plasmon is given for light polarised along a, where the crystal conducts best. That polarisation's ε₁ first rises through zero at 1.44 eV, but with an ε₂ of 14 that is too damped to count as a plasmon. The lowest zero that is sharp, or has little loss, is the plasmon at 20.16 eV.", "For light polarised along a, the ε₂ of the transitions between bands is already over 1 at 0.3 eV, the lowest energy that is looked at, so no onset is given. A clear window, in which it stays under 1 just above the plasmon, is looked for only where the plasmon lies under 5 eV.", "At 633 nm, by axis, ε is 6.2 + 17i along a, 3.5 + 11i along b and 14 + 23i along c. Depending on the polarisation, it reflects 47% along a, 39% along b and 51% along c, a contrast of 12 points.", "The absorption of a small sphere of it in water has no strong, clear peak between 0.5 and 5 eV, but rises to 39 μm² per μm³ by 5 eV. The sphere's plasmon needs ε₁ near −3.5 and a small ε₂.", "From 6.38 eV to 8 eV, the highest that is looked at, ε₁ is negative for one polarisation and positive for another, and that is the widest of several such stretches. But to count as hyperbolic it has to be larger in size than ε₂ in both, and no such range is 0.05 eV wide. Within that stretch it comes nearest at 7.88 eV, where ε is 1.7 + 7.1i along a, 1.7 + 7.1i along b and −1.6 + 7.8i along c."]}, "run_times": {"this_property": ["r²SCAN single point with independent-particle optics (12 atoms, 480 k-points, 240-point k-mesh for the optics, 118 bands, k·p interpolation between the k-points): 2.0 min on 4 vCPUs (Intel Xeon)."]}}